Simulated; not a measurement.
{"formula": "MgNb2O6", "space_group": "Pbcn", "property": "doping limits", "method": {"name": "r²SCAN supercells of the charged native defects, at one k-point, relaxed in VASP, given their energies by single points in our DFT code, corrected for their size, and set against HSE06's band edges, with VASP's changes of energy, for some that come near setting a limit, in a larger supercell of 288 atoms", "program": "VASP 6.6.1 for the supercells' structures, with our DFT code for their energies, our DFT code for the band edges and the permittivity, and pydefect 0.10.1 for the correction", "known_error": "Where two crystals' limits differed by 0.75 eV or more, the one with the lower value had reached the higher measured carrier density in 26 of 26 p-type pairs, mostly against three oxides, and 36 of 47 n-type ones, and in wide gaps the limits can be too hopeful by 0.7 eV or more. Those tests had VASP's energies for the supercells, and not our DFT code's. The cells weren't relaxed again in our DFT code, which would usually change the energies only slightly."}, "notes": ["The limits are from vacancies of Mg, Nb and O; interstitial Mg, Nb and O; the antisites O on Mg, O on Nb, Mg on O, Nb on O, Nb on Mg and Mg on Nb. Net charges are in brackets, with any spin. With its electrons paired, each is taken at its usual charges, or, if it has none, at growing charges of both signs, up to one that is too great for it, and beyond 4 only as far as its ions' full charges lead. Unpaired electrons are tried where one of those states has a level for them. A listed state needn't be the defect's stable one anywhere in the gap, and at a high charge may include carriers that the host traps beside it. The supercell has 144 atoms, and its images lie 11.4 Å apart. There, at one mean-value k-point, away from Γ, VASP relaxed 125 defect structures with PBEsol, and then, with r²SCAN, each defect's best at each charge that it held. A relaxation stops, often at its first step in the second functional, once it is predicted to gain under 4 meV more in the first or 8 meV in the second, and that gain is counted. One that runs out of steps may have up to 50 meV left. The size correction (after Kumagai and Oba) uses a static permittivity of 14 to 32 by axis.", "A limit is the Fermi level at which the first of these native defects costs nothing, and says nothing of whether a dopant dissolves or is shallow.", "Aligned by the mean electrostatic potential, HSE06's valence-band top lies 0.74 eV below r²SCAN's, and its conduction-band bottom 0.42 eV above r²SCAN's, whose gap is 4.05 eV with the supercell's settings. HSE06 can make a gap this wide too narrow, and both limits too hopeful. In our tests the limits were up to 0.7 eV too hopeful in main-group oxides and nitrides, and the gaps fell shortest in salts, while those of titanates and a tantalate were about right. The chemical potentials are bounded by the crystal's competing phases, calculated in our DFT code with r²SCAN at 0 K, and by O₂ at 1000 K and 1 bar, with free energies from CODATA and the NIST-JANAF tables. Any lower form of its own formula is ignored.", "The remaining notes are on the crystal's structure and ground state.", "In a wide-gap oxide of Ti, V, Nb, Ta, Mo or W, the gap in r²SCAN is typically 0 to 15% below the measured edge of absorption, by our tests."], "structure": {"cell": {"a": 14.218, "b": 5.716, "c": 5.028}, "sites": [["Mg", "4c", 0, 0.1655, 0.25], ["Nb", "8d", 0.1597, 0.3161, 0.748], ["O", "8d", 0.0793, 0.1154, 0.5904], ["O", "8d", 0.0958, 0.3948, 0.0714], ["O", "8d", 0.2444, 0.375, 0.4202]], "relaxed_in": "r²SCAN", "starting_structure": "a measured one from the Crystallography Open Database"}, "values": {"host_band_gap_eV": 5.2, "p_type_limit_above_valence_band_eV": 2.13, "n_type_limit_below_conduction_band_eV": null, "growth_for_these_limits": "the best for each doping"}, "ground_state": {"method": "r²SCAN", "program": "our DFT code", "energy_above_hull_meV_per_atom": 0, "magnetic_order": "none"}, "notes_on_the_results": {"notes": ["The formation energies and limits are from single points in our DFT code with r²SCAN, at the same k-point, on the structures that VASP relaxed in that functional. The elements' energies are our DFT code's too, as the chemical potentials are. The structures, the spins, the orbitals that decide which states count and the changes in the larger supercell are VASP's. So are r²SCAN's own gap and band edges above.", "With r²SCAN, VASP also relaxed the defects that come within 0.2 eV of setting the p-type limit in a larger supercell, of 288 atoms whose images lie 15.2 Å apart, and corrected them likewise. That changed their energies by +0.18 eV for Nb on Mg (3+) and +0.15 eV for interstitial Mg (2+). The results include those changes, while the structures and the other defects' energies are the first cell's. The first cell alone gave a p-type limit of 2.19 eV. In our tests, doubling the cell once more moved such defects' pinning levels by 0.03 eV on average, either way, and by 0.16 at most.", "p-type limit: 2.13 eV, counted from the valence-band top into the gap. With the Fermi level there, Nb on Mg (3+) costs nothing. This is in the growth that favours p-type doping most, with chemical potentials, counted from the elements at 0 K, of −4.93 eV for Mg, −7.70 eV for Nb and −1.10 eV for O, in equilibrium with O₂ gas at 1000 K and 1 bar and solid Mg₄Nb₂O₉ from the Materials Project.", "In that growth, with the Fermi level at the valence-band top, the formation energies, in the order in which the donors would pin it, are −6.39 eV for Nb on Mg (3+), −3.39 eV for interstitial Mg (2+), −8.21 eV for interstitial Nb (5+), −2.82 eV for Nb on Mg (2+, spin 1/2), −2.81 eV for the O vacancy (2+), −9.08 eV for Nb on O (7+), −5.12 eV for Mg on O (4+), −4.98 eV for interstitial Nb (4+, spin 1/2), −6.56 eV for Nb on O (6+, spin 1/2), −3.56 eV for Nb on O (5+), −1.98 eV for Mg on O (3+, spin 1/2), −0.51 eV for Nb on O (4+, spin 1/2), 1.63 eV for Mg on O (2+), 2.88 eV for Nb on O (3+), 1.18 eV for the O vacancy (+, spin 1/2), 4.00 eV for O on Mg (2+), 6.42 eV for Nb on O (2+, spin 1/2), 4.76 eV for O on Mg (+, spin 1/2), 9.92 eV for Nb on O (+) and 9.97 eV for O on Nb (+). The energy of interstitial Mg (+) isn't given, since its structure may not be the lowest. Nb on Mg (3+) has 6 O at 1.93 to 2.12 Å, where Mg had 6 O at 2.07 to 2.12 Å.", "n-type limit: not settled, since a calculation gave no energy for the Nb vacancy (5−), which might pin first. The structures that did settle put it at 0.17 eV or more, counted from the conduction-band bottom into the gap. With the Fermi level at that value, the Mg vacancy (2−) and Mg on Nb (3−) cost nothing. This is with chemical potentials, counted from the elements at 0 K, of −2.45 eV for Mg, −0.69 eV for Nb and −3.85 eV for O, in equilibrium with solid Nb₂O₃ (structure by analogy). The limit depends on how stable solid Nb₂O₃ really is, for which only a predicted structure was used.", "In that growth, with the Fermi level at the conduction-band bottom, the formation energies, in the order in which the acceptors would pin it, are −0.33 eV for the Mg vacancy (2−), 1.19 eV for interstitial O (3−, spin 1/2), 1.24 eV for interstitial O (2−), 2.16 eV for Nb on O (3−), 2.03 eV for Mg on Nb (2−, spin 1/2), 2.62 eV for Nb on O (2−, spin 1/2), 6.70 eV for O on Nb (5−), 6.29 eV for O on Mg (4−), 7.35 eV for O on Nb (4−, spin 1/2), 6.53 eV for O on Mg (3−, spin 1/2), 4.89 eV for O on Mg (2−), 5.00 eV for Mg on O (2−), 3.11 eV for Nb on O (−), 9.63 eV for O on Nb (3−), 4.18 eV for interstitial O (−, spin 1/2), 4.76 eV for the Mg vacancy (−, spin 1/2), 4.92 eV for Mg on O (−, spin 1/2), 11.42 eV for O on Nb (2−, spin 1/2), 7.88 eV for O on Mg (−, spin 1/2) and 14.84 eV for O on Nb (−). The energy of Mg on Nb (3−) isn't given, since its structure may not be the lowest. That state helps to set the limit, which may therefore be too hopeful. Where a defect costs more at a greater charge, by these energies it never takes that charge with the Fermi level in the gap. Around the Mg vacancy (2−), its 6 nearest O (at first 2.07 to 2.12 Å away) move about 0.1 Å outwards.", "O on Mg (4+), O on Mg (3+), O on Nb (3+) and O on Nb (2+) are left out, since each doesn't hold that charge here, and takes electrons from the valence band or from distant atoms. O on Nb (7−), O on Nb (6−), Mg on O (4−) and Mg on O (3−) are left out, since each doesn't hold that charge here, and gives electrons to the conduction band or to distant atoms. Whether a defect holds a charge was tested only in PBEsol or r²SCAN, so a state that is left out might be held with the Fermi level between r²SCAN's band edge and HSE06's. One of the runs for interstitial O (2−) gave no usable energy, so a cheaper form may have been missed. A hole or an electron in a wide orbital that is made of a band's own states is taken to move with that band's edge from r²SCAN to HSE06. The formation energies above include that change, which is 0.42 eV for interstitial Mg (+, spin 1/2), 1.47 eV for O on Nb (+), 0.74 eV for the Mg vacancy (−, spin 1/2), 0.42 eV for interstitial O (3−, spin 1/2), 0.83 eV for Mg on O (2−) and 0.42 eV for Mg on O (−, spin 1/2)."]}, "run_times": {"this_property": ["Our DFT code, r²SCAN single point (36 atoms, 24 k-points): 10 s on 4 vCPUs (AMD EPYC 9R45).", "Our DFT code, HSE06 single point with band energies (36 atoms, 18 k-points, bands at 6 k-points): 3.7 min on 16 vCPUs (AMD EPYC).", "Our DFT code, r²SCAN single point with band energies (36 atoms, 50 k-points, bands at 4 k-points): 7 s on 16 vCPUs (AMD EPYC).", "Our DFT code, r²SCAN DFPT Γ-point phonons, permittivity and Born charges with their ground state (36 atoms, 24 k-points, further k-points of its own for the field's response): 1.8 min on 16 vCPUs (Intel Xeon).", "pydefect, finite-size charge corrections, 168 runs: 2 to 5 s each on 4 vCPUs, summing to 7.8 min.", "Our DFT code, r²SCAN single point, 43 runs (1 k-point): from 44 s (144 atoms, charged cell) to 8.5 min (145 atoms, spin-polarised, charged cell) on 4 vCPUs (Intel Xeon), summing to 2.1 h.", "Its runs, timed or not, include those on the perfect crystal, and any on an element, but not those behind its hull of competing phases."]}}